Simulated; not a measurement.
{"formula": "LaY3Mg2", "space_group": "P4/mmm", "property": "a calculation that gave no result", "of": {"calculation": "magnetocrystalline anisotropy", "settings": {"functional": "r2SCAN", "self-consistent": false}}, "method": {"name": "magnetocrystalline anisotropy, for the crystal as relaxed in r²SCAN", "program": "dft"}, "caution": "The crystal's structure or ground state is in some doubt; see the notes after the results.", "structure": {"cell": {"a": 3.782, "c": 12.744}, "sites": [["La", "1a", 0, 0, 0], ["Y", "1d", 0.5, 0.5, 0.5], ["Y", "2h", 0.5, 0.5, 0.1984], ["Mg", "2g", 0, 0, 0.3498]], "relaxed_in": "r²SCAN", "starting_structure": "a calculated one from the Alexandria database"}, "ground_state": {"method": "r²SCAN", "program": "dft", "energy_above_hull_meV_per_atom": 28, "magnetic_order": "ferromagnetic", "kind_of_order_is_decided_in_this_method": false}, "notes_on_the_results": {"notes": ["The anisotropy is not settled, since the spins' response to spin–orbit coupling could not be solved.", "The remaining notes are on the crystal's structure and ground state.", "The magnetic order is undecided, since the lowest states are too close to rank with confidence. DFT often gives a metal weak moments that the real one lacks, so this one's may not be real."]}, "run_times": {"this_calculation": ["r²SCAN single point with force-theorem magnetic anisotropy, stopped by an error (6 atoms, 200 k-points, spin-polarised): 23 s on 16 vCPUs (AMD EPYC)."]}}